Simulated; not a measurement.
{"formula": "Mg3Ag6Zn", "space_group": "P2_1/m", "property": "Bader charges", "method": {"name": "r²SCAN, with Bader's analysis of the density", "program": "our DFT code", "known_error": "In our tests on over 100 crystals, our DFT code's and VASP's mean charges of an element differed by 0.01 e in the median, and by about 0.3 e at most, in perchlorates, where our DFT code's match a calculation with all the electrons."}, "notes": ["Sites are numbered by element in the order of the structure's list, and are given only where an element's atoms differ by 0.05 e or more.", "A Bader charge is not an oxidation state: in a salt it's usually smaller, and in an alloy it also counts how the atoms share the space.", "Our own script averages the atoms' charges, and gives any maximum of the density on a bond between two like atoms of a non-metal or metalloid to those atoms.", "Electrons between the atoms, as in an electride, count as an atom's unless the density has a maximum there."], "structure": {"cell": {"a": 7.846, "b": 4.676, "c": 9.955, "beta": 108.46}, "sites": [["Mg", "2e", 0.0473, 0.25, 0.3913], ["Mg", "2e", 0.2672, 0.25, 0.9934], ["Mg", "2e", 0.8563, 0.25, 0.7857], ["Ag", "2e", 0.165, 0.25, 0.6863], ["Ag", "2e", 0.3627, 0.25, 0.2998], ["Ag", "2e", 0.5544, 0.25, 0.8716], ["Ag", "2e", 0.6574, 0.25, 0.177], ["Ag", "2e", 0.74, 0.25, 0.4857], ["Ag", "2e", 0.9628, 0.25, 0.0859], ["Zn", "2e", 0.4545, 0.25, 0.5874]], "relaxed_in": "r²SCAN", "starting_structure": "a calculated one from the Alexandria database"}, "values": {"mean_charges_e": {"Mg": 1.56, "Ag": -0.81, "Zn": 0.19}, "charges_of_unlike_sites_e": {"Ag1": -0.96, "Ag2": -0.77, "Ag3": -0.7, "Ag4": -0.36, "Ag5": -0.8, "Ag6": -1.28}, "mean_basin_volumes_Å3": {"Mg": 6.2, "Ag": 23.4, "Zn": 14.4}}, "ground_state": {"method": "r²SCAN", "program": "our DFT code", "energy_above_hull_meV_per_atom": 15, "magnetic_order": "none"}, "run_times": {"this_property": ["Our DFT code, r²SCAN single point with Bader charges (20 atoms, 270 k-points): 52 s on 16 vCPUs (Intel Xeon)."]}}